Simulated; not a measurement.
{"formula": "Y5Ga2Ge2", "space_group": "Cmce", "property": "relaxed structure and formation energy", "method": {"name": "r²SCAN", "program": "dft", "known_error": "On alloys and other crystals with few anions or none in our tests, it missed measured formation enthalpies by 0.05 eV per atom and volumes by 1.5% on average. Its competing phases and elements may have used any of our builds. Put on one zero, their energies agreed within 0.13 meV per atom in nine of ten, but about one magnetic run in fifty ended in another state."}, "notes": ["A learned potential took the relaxation's first steps, and DFT finished it. No distortion of lower symmetry was looked for, except any that an order of spins or orbitals brings, so the crystal may be unstable against one.", "The hull is built from a list of measured and predicted phases of these elements, in the same method. Most of those were relaxed by a learned potential and then loosely by DFT, which in a few left the potential's cell as it was.", "In our tests the cohesive energies of 22 transition metals missed by 0.4 eV per atom on average, and a compound carries its elements' errors in proportion.", "The states at the Fermi level are averaged over about 0.1 eV.", "A label such as Y1 counts that element's sites, in the structure's order.", "The formation energy is relative to hcp Y (ferromagnetic in r²SCAN, unlike the real metal; the moments lower that metal by about 40 meV per Y atom), α-Ga and diamond Ge.", "Our list of phases has no other structure of this formula, so none was compared."], "structure": {"cell": {"a": 14.99, "b": 7.735, "c": 7.681}, "sites": [["Y", "4a", 0, 0, 0], ["Y", "16g", 0.1417, 0.1746, 0.3304], ["Ga", "8f", 0, 0.119, 0.6189], ["Ge", "8d", 0.2025, 0, 0]], "relaxed_in": "r²SCAN", "before_relaxation": {"source": "a guess, made by putting other elements into a known structure and scaling its cell", "space_group": "Cmce", "cell": {"a": 15.2, "b": 7.673, "c": 7.747}, "sites": [["Y", "4a", 0, 0, 0], ["Y", "16g", 0.146, 0.1756, 0.3294], ["Ga", "8f", 0, 0.1133, 0.6136], ["Ge", "8d", 0.2009, 0, 0]]}}, "values": {"formation_energy_eV_per_atom": -0.833, "energy_above_hull_meV_per_atom": 44, "cohesive_energy_eV_per_atom": 4.61, "band_gap_eV": 0.0, "states_at_fermi_level_per_eV_per_atom": 0.63, "unenhanced_sommerfeld_coefficient_mJ_per_K2_per_mol_of_atoms": 1.49, "density_g_per_cm3": 5.44, "volume_Å3_per_atom": 24.74, "magnetic_order": "none", "dimensions_of_bonding": 3, "is_polar": false, "nearest_neighbours_Å": {"Ga–Ga": 2.59, "Y–Ge": 2.98}, "neighbours": {"Y1": "2 Ge at 3.04 Å, 4 Ga (2 at 3.07 and 2 at 3.09 Å) and 8 Y (4 at 3.54 and 4 at 3.57 Å)", "Y2": "3 Ge (1 at 2.98, 1 at 3.00 and 1 at 3.02 Å), 3 Ga (1 at 3.10, 1 at 3.11 and 1 at 3.13 Å) and 3 Y (1 at 3.47, 1 at 3.54 and 1 at 3.57 Å)", "Ga": "1 Ga at 2.59 Å and 8 Y at 3.07 to 3.13 Å", "Ge": "7 Y at 2.98 to 3.04 Å"}, "lowest_mixture_of_other_formulas": [{"formula": "YGa", "space_group": "Cmcm", "share_of_atoms": 0.444, "formation_energy_eV_per_atom": -0.764, "structure_is_from": "the Materials Project"}, {"formula": "Y5Ge3", "space_group": "P6_3/mcm", "share_of_atoms": 0.296, "formation_energy_eV_per_atom": -0.927, "structure_is_from": "the Materials Project"}, {"formula": "Y4Ge3", "space_group": "I-43d", "share_of_atoms": 0.259, "formation_energy_eV_per_atom": -1.013, "structure_is_by_analogy": true}], "energy_above_that_mixture_meV_per_atom": 44}, "notes_on_the_results": {"notes": ["No lower state came from starting with parallel spins."]}, "run_times": {"relaxation_and_ground_state": ["The learned potential PET-MAD, first guess at the structure, which DFT may not use (18 atoms): 21 s on 4 vCPUs (Intel Xeon).", "r²SCAN single point (18 atoms, 3×3×3 k-mesh, spin-polarised): 51 s on 4 vCPUs (Intel Xeon).", "r²SCAN single point, 4 runs (18 atoms): from 16 s (5×5×5 k-mesh, light settings) to 36 s (5×5×5 k-mesh, spin-polarised, light settings) on 16 vCPUs (Intel Xeon), summing to 88 s.", "r²SCAN relaxation (18 atoms, 90 k-points, 4 steps): 14 s on 16 vCPUs (Intel Xeon).", "r²SCAN single point with band energies (18 atoms, 5×5×5 k-mesh, bands at 95 k-points): 35 s on 16 vCPUs (Intel Xeon).", "Together these used 41 vCPU-minutes."]}}